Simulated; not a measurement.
{"formula": "K4Pu2Br9", "space_group": "P-3c1", "property": "electric field gradients and quadrupole couplings", "method": {"name": "r²SCAN+U (U = 1 eV on Pu)", "program": "dft", "known_error": "In our tests on 74 crystals, none a known magnet or with a U, 83 quadrupole couplings lay typically 10% from the measured ones, but small ones can be far off, and in four salts with nearly degenerate d orbitals Fe's Mössbauer splittings were mostly 1.6 to 3 times too large."}, "notes": ["The gradients are for atoms at rest. Vzz is the tensor's principal value of largest size. A coupling is the size of eQVzz/h, for the isotope's tabulated quadrupole moment Q (Stone, IAEA, INDC(NDS)-0833, 2021). A site's number counts its element's sites in the structure's order.", "Spin–orbit coupling is left out, which can move the gradients at and beside Pu. In our tests it moved some heavy elements' by next to nothing, and Bi's in Bi₂Se₃ by over half.", "The remaining notes are on the crystal's structure and ground state.", "In our tests, r²SCAN+U put plutonium's dihalides, Pu₂Cl₅ and Pu₂Br₅ 40 to 110 meV per atom below mixtures of the metal and the trihalide. That is doubtful, since a study of the phase diagram of Pu and PuCl₃ found no lower chloride (Los Alamos report LADC-5728).", "r²SCAN+U can choose the wrong magnetic order, or give one to a crystal that really has none."], "caution": "The crystal's structure or ground state is in some doubt; see the notes after the results.", "values": {"sites": {"K1": {"Vzz_1e21_V_per_m2": 0.44, "asymmetry": 0.02, "isotope": "39K", "quadrupole_coupling_size_MHz": 0.636, "highest_NQR_line_MHz": 0.318}, "K2": {"Vzz_1e21_V_per_m2": 0.48, "asymmetry": 0.13, "isotope": "39K", "quadrupole_coupling_size_MHz": 0.694, "highest_NQR_line_MHz": 0.348}, "Pu": {"Vzz_1e21_V_per_m2": null}, "Br1": {"Vzz_1e21_V_per_m2": -7.78, "asymmetry": 0.0, "isotope": "79Br", "quadrupole_coupling_size_MHz": 58.1, "highest_NQR_line_MHz": 29.1}, "Br2": {"Vzz_1e21_V_per_m2": 7.3, "asymmetry": 0.41, "Vzz_axis": "towards a neighbouring Pu", "isotope": "79Br", "quadrupole_coupling_size_MHz": 54.5, "highest_NQR_line_MHz": 28.0}}}, "structure": {"cell": {"a": 8.071, "c": 20.9}, "sites": [["K", "4d", "1/3", "2/3", 0.0195], ["K", "4d", "1/3", "2/3", 0.3143], ["Pu", "4c", 0, 0, 0.1508], ["Br", "6f", 0.2745, 0, 0.25], ["Br", "12g", 0.0356, 0.3368, 0.9134]], "relaxed_in": "r²SCAN+U (U = 1 eV on Pu)", "starting_structure": "a calculated one from the Alexandria database"}, "ground_state": {"method": "r²SCAN+U", "program": "dft", "energy_above_hull_meV_per_atom": 4, "magnetic_order": "ferromagnetic", "kind_of_order_is_decided_in_this_method": false}, "notes_on_the_results": {"notes": ["In 10²¹ V/m², Vzz comes out as +8.37 (asymmetry 0.52) at Pu. That isn't given as a value, since the f shell may be partly filled, and this calculation can't be relied on for which of its orbitals are filled.", "By Löwdin's projections, Br1's p orbital along the axis of Vzz holds 1.88 electrons, and the two across it 1.80 each on average; Br2's p orbital along the axis of Vzz holds 1.80 electrons, and the two across it 1.89 each on average. These counts move charge from anions to cations, so they compare only between sites with like neighbours, and to about 0.03 electron. In our tests an imbalance of under 0.2 electron followed the gradient poorly.", "The gradients are those of the magnetic state, whose order, uneven filling of the orbitals or slight distortion can give a site a gradient or an asymmetry that the structure's symmetry forbids. Where it makes a site's atoms differ, the largest is given. Vzz runs from −7.78 to −6.70 at Br1 and from +6.96 to +7.30 at Br2. An NQR line leaves out the hyperfine field of that order, which would split it.", "The remaining notes are on the crystal's structure and ground state.", "The ground state's moments on plutonium are the spins alone, without the orbital moments that spin–orbit coupling brings. The real moments on plutonium, and their order, may be quite different, or they may vanish.", "The magnetic order is undecided, since the lowest states are too close to rank with confidence.", "An order of the f orbitals strains the crystal by up to 0.5% and shifts atoms by up to 0.04 Å, which is averaged out in the structure that is given.", "The electrons with a U may settle in several states, and this is the lowest that a search found in this cell.", "The ground state's band edges weren't searched for again with spin–orbit coupling, so its gap with that may be too wide."]}, "run_times": {"this_property": ["r²SCAN+U single point with electric field gradients (30 atoms, 64 k-points, spin-polarised): 1.9 min on 16 vCPUs (AMD EPYC).", "r²SCAN+U single point (30 atoms, 64 k-points, spin-polarised): 2.2 min on 16 vCPUs (AMD EPYC).", "Together these used 66 vCPU-minutes."]}}